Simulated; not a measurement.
{"formula": "NbCoCuGa", "space_group": "F-43m", "property": "relaxed structure and formation energy", "method": {"name": "r²SCAN", "program": "dft", "known_error": "On alloys and other crystals with few anions or none in our tests, it missed measured formation enthalpies by 0.05 eV per atom and volumes by 1.5% on average. Its competing phases and elements may have used any of our builds. Put on one zero, their energies agreed within 0.13 meV per atom in nine of ten, but about one magnetic run in fifty ended in another state."}, "notes": ["A learned potential took the relaxation's first steps, and DFT finished it. No distortion of lower symmetry was looked for, except any that an order of spins or orbitals brings, so the crystal may be unstable against one.", "The hull is built from a list of measured and predicted phases of these elements, in the same method. Most of those were relaxed by a learned potential and then loosely by DFT, which in a few left the potential's cell as it was.", "In our tests the cohesive energies of 22 transition metals missed by 0.4 eV per atom on average, and a compound carries its elements' errors in proportion.", "Our list of phases has no other structure of this formula, so none was compared.", "r²SCAN puts the magnetic metals Cr, Fe and Co too low in energy beside many of their compounds, so one that has been made can seem unstable, most of all where that element is among its competing phases. In our tests, the formation energies of CoSb, Co₂P, Zr₂Co, HfCo₂, FeGe, FeSi and Cr₃Si lay about 0.1 to 0.2 eV per atom above measured ones, but those of Pt's alloys with Cr or Fe (CrPt₃, FePt, FePt₃ and Fe₃Pt) lay about as far below.", "Its gap is called direct or indirect in the zone of the magnetic cell, which is twice as large as the crystal's primitive cell and folds its bands.", "r²SCAN can choose the wrong magnetic order, or give one to a crystal that really has none."], "caution": "Some of these results are doubtful; see the notes after them.", "values": {"formation_energy_eV_per_atom": -0.158, "energy_above_hull_meV_per_atom": 135, "cohesive_energy_eV_per_atom": 4.63, "band_gap_eV": 0.17, "gap_is_direct": false, "least_direct_gap_eV": 0.31, "density_g_per_cm3": 8.9, "volume_Å3_per_atom": 13.3, "magnetic_order": "antiferromagnetic", "kind_of_order_is_decided_in_this_method": true, "net_moment_μB_per_formula_unit": 0.0, "dimensions_of_bonding": 3, "is_polar": false, "nearest_neighbours_Å": {"Co–Ga": 2.59, "Nb–Cu": 2.59}, "neighbours": {"Nb": "4 Cu at 2.59 Å, 4 Co at 2.59 Å and 6 Ga at 2.99 Å", "Co": "4 Ga at 2.59 Å, 4 Nb at 2.59 Å and 6 Cu at 2.99 Å", "Cu": "4 Nb at 2.59 Å, 4 Ga at 2.59 Å and 6 Co at 2.99 Å", "Ga": "4 Co at 2.59 Å, 4 Cu at 2.59 Å and 6 Nb at 2.99 Å"}, "lowest_mixture_of_other_formulas": [{"formula": "Co2NbGa", "space_group": "Fm-3m", "share_of_atoms": 0.5, "formation_energy_eV_per_atom": -0.344, "structure_is_from": "the Materials Project"}, {"formula": "NbCuGa", "space_group": "Cmcm", "share_of_atoms": 0.375, "formation_energy_eV_per_atom": -0.321, "structure_is_from": "our own calculations"}, {"formula": "Cu", "share_of_atoms": 0.125}], "energy_above_that_mixture_meV_per_atom": 135}, "structure": {"cell": {"a": 5.97}, "sites": [["Nb", "4a", 0, 0, 0], ["Co", "4c", 0.25, 0.25, 0.25], ["Cu", "4d", 0.75, 0.75, 0.75], ["Ga", "4b", 0.5, 0.5, 0.5]], "relaxed_in": "r²SCAN", "before_relaxation": {"source": "a calculated one from the Open Quantum Materials Database", "space_group": "F-43m", "cell": {"a": 6.009}, "sites": [["Nb", "4a", 0, 0, 0], ["Co", "4c", 0.25, 0.25, 0.25], ["Cu", "4d", 0.75, 0.75, 0.75], ["Ga", "4b", 0.5, 0.5, 0.5]]}}, "notes_on_the_results": {"notes": ["The formation energy is relative to bcc Nb, ferromagnetic fcc Co (lower in r²SCAN than its usual form), fcc Cu and α-Ga.", "In its magnetic order, a distortion shifts atoms by up to 0.01 Å, which is averaged out in the structure that is given.", "Calculated moments can open a gap as narrow as this crystal's in one that is really a metal, as r²SCAN's do in TaSe₂, though a real gap may also be wider."]}, "run_times": {"relaxation_and_ground_state": ["The learned potential PET-OMat, first guess at the structure, which DFT may not use (4 atoms): 8 s on 4 vCPUs (Intel Xeon).", "r²SCAN single point, 13 runs: from 3 s (4 atoms, 9×9×9 k-mesh) to 32 s (8 atoms, 392 k-points, spin-polarised) on 4 vCPUs (AMD EPYC), summing to 1.7 min.", "r²SCAN relaxation, 3 runs (4 atoms): from 5 s (7×7×7 k-mesh, 4 steps) to 10 s (9×9×9 k-mesh, spin-polarised, 5 steps) on 4 vCPUs (AMD EPYC), summing to 22 s.", "r²SCAN relaxation (8 atoms, 196 k-points, spin-polarised, 5 steps): 9 s on 16 vCPUs (AMD EPYC).", "r²SCAN single point with band energies (8 atoms, 392 k-points, bands at 150 k-points, spin-polarised): 20 s on 16 vCPUs (Intel Xeon).", "r²SCAN single point with band energies, 2 runs (8 atoms, 392 k-points, spin-polarised): 15 s (bands at 19 k-points) and 20 s (bands at 56 k-points) on 4 vCPUs (AMD EPYC).", "Together these used 19 vCPU-minutes."]}}